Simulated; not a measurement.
{"stack_from_the_bottom_up": "RhAl(110) | 7 atomic planes of N-terminated rock-salt TaN(111) | RhAl(110)", "subject": "The electrical resistance and the adhesion of a thin crystalline layer between two conductors, as at the floor of a via in a chip's wiring.", "series": ["Conductors on both sides of 7 atomic planes of N-terminated rock-salt TaN(111) (what changes is the conductor, and with it the match of the lattices)", "Liners between two crystals of RhAl(110) (what changes is the liner, which is one sheet, a film of about 1 nm, or a few such films)"], "method": {"structure": "Plane-wave PAW r²SCAN in our DFT code, at 0 K, with a smooth cutoff centred on 510 eV and no spin–orbit coupling. The slab has 244 atoms and 100 Å², with vacuum beyond it and a dipole correction. Its crystals share one plane lattice, at which each bulk was relaxed along the normal. Each lead's outer planes keep that bulk's spacing, and the upper ones move as one block. The rest was relaxed with 8 k-points in the plane and 0.2 eV of Gaussian smearing, without spin.", "search": "The search had two stages. In the first, the learned potentials PET-MAD-XS and PET-MAD tried 360 relaxations and short anneals. Those varied each crystal's translation and twin, and the number of each lead's atoms at its face (by whole formula units), which come from or go to its bulk. They kept only unmixed forms whose crystals stayed near their sites beneath their outermost atoms, of which r²SCAN relaxed 6. But this face of TaN can rebuild, so in the second stage it relaxed 13 starts that were made by a fixed rule. Under a perfect face of the conductor, one Ta atom of the outer plane, or about a third, two thirds or all of them, were lifted 1.9 Å, through the N plane. In another start that N plane was slipped sideways. Each was done at both of the film's faces. One more Ta was lifted in the first stage's lowest form, and in the second's for as long as that gained. A face that then had several out was tried with one fewer and with none. A slip that ended low was tried with the first stage's other counts of atoms too. On the relaxations' k-points the second stage's lowest ended 0.37 J/m² (29% of the least work that is given) under the first's, and the lowest on finer k-points is given. Each of those starts had one translation and twin, so a lower form may well exist, and no barrier to rebuilding was calculated. The quoted tests of the search, the relaxed depth and the occupations don't cover a rebuilt form such as this one. The faces' cuts, their orientation and the repeat were chosen, and no deeper mixing or reaction was tried.", "resistance": "Landauer transmission at zero bias between two semi-infinite perfect crystals, from plane-wave PAW DFT in our DFT code, in r²SCAN, PBEsol and LAK (the meta-GGA of Lebeda, Aschebrock and Kümmel), all on one structure. The junction's potential comes from a slab of 404 atoms, with about 15 Å or more of each crystal, k-points that span 38 Å or more, a Gaussian smearing of 0.1 eV and no search for lower electronic states. Each crystal's potential comes from a bulk run of its own. The plane waves fade out smoothly around 510 eV in r²SCAN, 480 eV in PBEsol and 570 eV in LAK. The conductance per area, G, is averaged over the electrons' energies at 300 K, with the atoms at rest, and is summed over 1,120 inequivalent k-points in r²SCAN, which the program refined. With G₁ and G₂ the perfect crystals' ballistic conductances, the specific resistance is 1/G − (1/G₁ + 1/G₂)/2, a formula that takes the arriving electrons' directions to be randomised. 1 fΩ m² is 10⁻¹⁵ Ω m².", "adhesion": "The work of adhesion parts two materials. A bare lead is left with a perfect, pure face, for which any atoms come from or go to its bulk, and a film stays on its other side. The film's lower face was relaxed bare both from its form in the stack and with its outer three planes put back on their sites. The first ended 0.66 J/m² (49% of that work) higher, and the second is used. The film's upper face was relaxed bare both from its form in the stack and with its outer three planes put back on their sites. The first ended 0.38 J/m² (29% of that work) higher, and the second is used. Each half keeps the stack's plane lattice, and was shaken and relaxed by r²SCAN, with no search for reconstructions. The energies are single points with 20 k-points and 0.15 eV of smearing, extrapolated to none, each with a search for lower electronic states, which tries other magnetic orders in r²SCAN only. PBEsol and RPBE use r²SCAN's structures, scaled evenly to their own mean volume of the two leads."}, "checks_and_errors": {"resistance": "This method missed its lab check. On sharp joins of 27 pairs of elemental metals, the main method differed from the resistances measured in cold, mostly sputtered multilayers by a factor of 1.8 on average, with 16 too high, and several off by over threefold. A magnet counted by a quarter of the sum of its two spins' resistances. Without the 4 pairs that mix most in those samples the mean factor was 1.6. Where two pairs' measurements differ by over 75%, it ordered them rightly 83% of the time. Through a layer of h-BN it was many orders of magnitude under the one measurement, whose transferred sheet may not have been in clean contact. We found no usable measurement for a conducting liner, a residue or a compound's join. As a second code, SIESTA with TBtrans repeated 88 of our smaller junctions in PBEsol, on the same structures and by the same formula. Of those, 53 had a liner or residue, and 81 were drawn at random. It gave no result on 2 more. It hadn't finished 2 more. Our DFT code's whole resistance differed from SIESTA's by a median 1.9%, and by at most 17%.", "adhesion": "Works of adhesion missed our lab check, on 12 similar pairs, nearly all with Cu. Clean cells at 0 K differed from the measurements, most of which were made hot, by 99% of their size on average (10 too high).", "our_tests_of_these_stacks": "In 12 stacks, longer leads with refined k-points moved the resistance by under 4%, but by 9% through graphene. In eight, denser k-points moved the work by under 1%. Relaxing 4 Å more of each lead moved the work by up to 3%, and the resistance by up to 4% in six joins and by 5, 9 and 21% through three crystalline films. In 11 such stacks drawn at random, a search of twice the effort from another seed found a form over 0.01 J/m² lower once, by 0.08 J/m². The match matters more: Mo(001) | TiN(001) | Mo(001) had about three times the resistance and twice the adhesion with Mo[100] along TiN[110], atom for atom, as with their cube axes aligned, at 8:9 cells. ", "limits": "The film has no vacancies or grain boundaries, and its atoms are at rest, so it lacks a real film's own resistivity, and its resistance needn't rise with its thickness. A real liner is often amorphous, off its formula or oxidised. A small repeat has no widely spaced misfit dislocations, and fixes the crystals' orientation and strain. Against most of our conductors the main method rebuilds this face of TaN, which can raise the resistance severalfold or more, while PBEsol often prefers it whole. A real interface needn't reach its lowest form, so the values are only a rough guide to one."}, "layers_in_r²SCAN": {"lower RhAl": {"crystal": "CsCl type", "surface_cells": 8, "principal_strains_in_the_plane_percent": [1.5, -1.4], "strain_along_the_normal_percent": -0.1}, "TaN": {"crystal": "rock salt", "surface_cells": 12, "principal_strains_in_the_plane_percent": [2.9, -2.8], "height_from_its_lowest_atom_to_its_highest_A": 8.8, "mean_and_largest_distance_of_an_atom_from_its_crystal's_site_A": [0.37, 1.89], "least_angle_between_its_closest_rows_of_metal_atoms_and_those_of_the_crystal_below_deg": 7}, "upper RhAl": {"crystal": "CsCl type", "surface_cells": 8, "principal_strains_in_the_plane_percent": [1.5, -1.4], "strain_along_the_normal_percent": -0.1, "least_angle_between_its_closest_rows_of_metal_atoms_and_those_of_the_crystal_below_deg": 7}, "atoms_added_to_the_lower_and_the_upper_lead's_perfect_face": [0, 0]}, "resistance": {"by_method": {"r²SCAN": {"specific_resistance_fOhm_m2": 50.0, "conductance_per_fOhm_m2": 0.01904, "perfect_crystal's_ballistic_conductance_per_fOhm_m2": 0.402, "percent_of_channels_reflected": 95.3, "program's_estimate_of_the_k_sum's_error_in_the_conductance_percent": 1.0}, "PBEsol": {"specific_resistance_fOhm_m2": 42.6, "conductance_per_fOhm_m2": 0.02222, "perfect_crystal's_ballistic_conductance_per_fOhm_m2": 0.409, "percent_of_channels_reflected": 94.6, "program's_estimate_of_the_k_sum's_error_in_the_conductance_percent": 0.9}, "LAK": {"specific_resistance_fOhm_m2": 54.1, "conductance_per_fOhm_m2": 0.01765, "perfect_crystal's_ballistic_conductance_per_fOhm_m2": 0.389, "percent_of_channels_reflected": 95.5, "program's_estimate_of_the_k_sum's_error_in_the_conductance_percent": 1.0}}, "range_across_methods_as_percent_of_their_mean": 23.5, "what_it_adds_to_a_via_of_10_by_10_nm_in_r²SCAN_ohm": 500}, "adhesion": {"lower RhAl | TaN": {"work_of_adhesion_J_m2": {"r²SCAN": 1.37, "PBEsol": 1.17, "RPBE": 0.94}, "work_functions_of_the_parted_faces_in_r²SCAN_eV": {"lower half": 4.9, "upper half": 5.33}}, "TaN | upper RhAl": {"work_of_adhesion_J_m2": {"r²SCAN": 1.28, "PBEsol": 1.16, "RPBE": 0.88}, "work_functions_of_the_parted_faces_in_r²SCAN_eV": {"lower half": 5.39, "upper half": 4.9}}}, "other_low_forms": [{"r²SCAN_energy_over_the_given_form_J_m2": 0.007, "r²SCAN_specific_resistance_fOhm_m2": 59.2, "notes": ["At the TaN's face with the lower RhAl, 5 of the outer plane's 12 Ta atoms in a repeat lie 1.8 to 1.9 Å out from their sites, beyond the outer N plane's mean height.", "At the TaN's face with the upper RhAl, 4 of the outer plane's 12 Ta atoms in a repeat lie 1.8 to 2.0 Å out from their sites, beyond the outer N plane's mean height."]}, {"r²SCAN_energy_over_the_given_form_J_m2": 0.377, "PBEsol_single_point_energy_over_the_given_form_J_m2": -0.655, "RPBE_single_point_energy_over_the_given_form_J_m2": 0.641, "r²SCAN_specific_resistance_fOhm_m2": 15.4, "notes": ["It's the lowest relaxed form whose crystals are whole, and rebuilt ones that aren't listed may lie under it."]}], "with_copper_for_comparison": {"Cu(111) | 7 atomic planes of N-terminated rock-salt TaN(111) | Cu(111)": {"specific_resistance_fOhm_m2": {"r²SCAN": 22.6, "PBEsol": 15.2, "LAK": 30.4}, "least_work_of_adhesion_J_m2": {"r²SCAN": 1.38, "PBEsol": 1.23, "RPBE": 0.7}, "notes": ["Its TaN's face is rebuilt, and its lowest whole form has 5.77 fΩ m² in r²SCAN.", "In r²SCAN a form that is only 0.026 J/m² higher has 0.23 times this resistance, so the value hangs on which of them forms.", "In r²SCAN its transmission changes by a factor of 1.6 within 0.1 eV of the Fermi level, so its resistance may be sensitive to the smearing and the functional."]}}, "bonds_and_charges_in_r²SCAN": {"lower RhAl | TaN": {"their_ranges_of_heights_A": [0.2, 0.96], "pairs_of_the_two_materials": {"Al-N": {"shortest_A": 3.17}, "Al-Ta": {"shortest_A": 3.06, "within_3.19_A": {"per_nm2": 4.0, "mean_A": 3.08}}, "Rh-N": {"shortest_A": 3.25}, "Rh-Ta": {"shortest_A": 2.6, "within_3.44_A": {"per_nm2": 6.0, "mean_A": 2.87}}}, "atoms_at_the_interface": {"lower RhAl": {"Al": {"atoms": 8, "mean_bader_charge_e": 1.81}, "Rh": {"atoms": 8, "mean_bader_charge_e": -2.14}}, "TaN": {"N": {"atoms": 12, "mean_bader_charge_e": -1.58}, "Ta": {"atoms": 4, "mean_bader_charge_e": 2.25}}}}, "TaN | upper RhAl": {"their_ranges_of_heights_A": [0.97, 0.16], "pairs_of_the_two_materials": {"N-Al": {"shortest_A": 3.02}, "N-Rh": {"shortest_A": 3.31}, "Ta-Al": {"shortest_A": 2.99, "within_3.19_A": {"per_nm2": 4.0, "mean_A": 3.02}}, "Ta-Rh": {"shortest_A": 2.6, "within_3.44_A": {"per_nm2": 6.0, "mean_A": 2.86}}}, "atoms_at_the_interface": {"TaN": {"Ta": {"atoms": 4, "mean_bader_charge_e": 2.22}, "N": {"atoms": 12, "mean_bader_charge_e": -1.58}}, "upper RhAl": {"Rh": {"atoms": 8, "mean_bader_charge_e": -2.13}, "Al": {"atoms": 8, "mean_bader_charge_e": 1.81}}}}, "the leads' deeper relaxed planes": {"lower RhAl": {"Al": {"atoms": 16, "mean_bader_charge_e": 2.14}, "Rh": {"atoms": 16, "mean_bader_charge_e": -2.05}}, "upper RhAl": {"Rh": {"atoms": 16, "mean_bader_charge_e": -2.05}, "Al": {"atoms": 16, "mean_bader_charge_e": 2.14}}}, "net_bader_charge_e_per_nm2": {"lower RhAl": -1.3, "TaN": 2.5, "upper RhAl": -1.2}}, "notes": ["At the TaN's face with the lower RhAl, 4 of the outer plane's 12 Ta atoms in a repeat lie 1.8 to 1.9 Å out from their sites, beyond the outer N plane's mean height. So that face is N-terminated only as it was cut.", "At the TaN's face with the upper RhAl, 4 of the outer plane's 12 Ta atoms in a repeat lie 1.8 to 1.9 Å out from their sites, beyond the outer N plane's mean height. So that face is N-terminated only as it was cut.", "In single points by PBEsol, a form with whole crystals is lower.", "The TaN is partly rebuilt, with its atoms 0.4 Å from its crystal's sites on average, and up to 1.9 Å.", "Its work is counted to the lower of two forms of the bare TaN, rebuilt or as cut, and so needn't be that of a quick cleavage. No cut within the TaN was tried, and one may be weaker.", "The TaN's first layer, whose spacing and charges are given, takes in any Ta that lies as far out as some of its N."], "structure": {"about": "The relaxed slab. Its first 32 atoms and its next 32 are perfect crystal, which the lower and the upper lead continue.", "cell_A": [[6.044, 0.0, 0.0], [0.0, 16.6176, 0.0], [0.0, 0.0, 41.0]], "atoms_A": [["Al", 1.511, 11.494, 7.251], ["Al", 1.511, 15.648, 7.251], ["Al", 1.511, 3.185, 7.251], ["Al", 1.511, 7.339, 7.251], ["Al", 4.533, 11.494, 7.251], ["Al", 4.533, 15.648, 7.251], ["Al", 4.533, 3.185, 7.251], ["Al", 4.533, 7.339, 7.251], ["Rh", 0.0, 9.417, 7.251], ["Rh", 0.0, 13.571, 7.251], ["Rh", 0.0, 1.108, 7.251], ["Rh", 0.0, 5.262, 7.251], ["Rh", 3.022, 9.417, 7.251], ["Rh", 3.022, 13.571, 7.251], ["Rh", 3.022, 1.108, 7.251], ["Rh", 3.022, 5.262, 7.251], ["Al", 1.511, 9.417, 5.148], ["Al", 1.511, 13.571, 5.148], ["Al", 1.511, 1.108, 5.148], ["Al", 1.511, 5.262, 5.148], ["Al", 4.533, 9.417, 5.148], ["Al", 4.533, 13.571, 5.148], ["Al", 4.533, 1.108, 5.148], ["Al", 4.533, 5.262, 5.148], ["Rh", 0.0, 7.339, 5.148], ["Rh", 0.0, 11.494, 5.148], ["Rh", 0.0, 15.648, 5.148], ["Rh", 0.0, 3.185, 5.148], ["Rh", 3.022, 7.339, 5.148], ["Rh", 3.022, 11.494, 5.148], ["Rh", 3.022, 15.648, 5.148], ["Rh", 3.022, 3.185, 5.148], ["Rh", 4.533, 14.256, 33.525], ["Rh", 4.533, 1.793, 33.525], ["Rh", 4.533, 5.948, 33.525], ["Rh", 4.533, 10.102, 33.525], ["Rh", 1.511, 14.256, 33.525], ["Rh", 1.511, 1.793, 33.525], ["Rh", 1.511, 5.948, 33.525], ["Rh", 1.511, 10.102, 33.525], ["Al", 0.0, 16.334, 33.525], ["Al", 0.0, 3.87, 33.525], ["Al", 0.0, 8.025, 33.525], ["Al", 0.0, 12.179, 33.525], ["Al", 3.022, 16.334, 33.525], ["Al", 3.022, 3.87, 33.525], ["Al", 3.022, 8.025, 33.525], ["Al", 3.022, 12.179, 33.525], ["Rh", 4.533, 16.334, 35.628], ["Rh", 4.533, 3.87, 35.628], ["Rh", 4.533, 8.025, 35.628], ["Rh", 4.533, 12.179, 35.628], ["Rh", 1.511, 16.334, 35.628], ["Rh", 1.511, 3.87, 35.628], ["Rh", 1.511, 8.025, 35.628], ["Rh", 1.511, 12.179, 35.628], ["Al", 0.0, 1.793, 35.628], ["Al", 0.0, 5.948, 35.628], ["Al", 0.0, 10.102, 35.628], ["Al", 0.0, 14.256, 35.628], ["Al", 3.022, 1.793, 35.628], ["Al", 3.022, 5.948, 35.628], ["Al", 3.022, 10.102, 35.628], ["Al", 3.022, 14.256, 35.628], ["N", 5.29, 15.342, 16.83], ["N", 2.281, 15.312, 16.694], ["N", 3.809, 12.506, 16.968], ["N", 0.765, 12.651, 16.815], ["N", 2.261, 9.867, 16.521], ["N", 5.242, 9.862, 16.868], ["N", 0.741, 7.002, 16.695], ["N", 3.776, 7.033, 16.829], ["N", 5.259, 4.197, 16.963], ["N", 2.257, 4.343, 16.811], ["N", 3.823, 1.554, 16.864], ["N", 0.76, 1.558, 16.517], ["Ta", 3.713, 16.283, 18.006], ["Ta", 0.726, 16.215, 16.006], ["Ta", 2.306, 13.642, 17.78], ["Ta", 5.316, 13.63, 17.766], ["Ta", 0.603, 10.895, 16.046], ["Ta", 3.675, 10.695, 17.772], ["Ta", 5.355, 7.975, 18.005], ["Ta", 2.296, 7.906, 16.007], ["Ta", 3.749, 5.316, 17.761], ["Ta", 0.715, 5.331, 17.783], ["Ta", 2.418, 2.586, 16.042], ["Ta", 5.387, 2.386, 17.768], ["N", 3.828, 14.305, 19.108], ["N", 0.752, 14.219, 19.23], ["N", 2.294, 11.666, 19.224], ["N", 5.235, 11.631, 19.296], ["N", 0.711, 8.894, 19.2], ["N", 3.799, 9.007, 19.194], ["N", 5.235, 6.006, 19.1], ["N", 2.274, 5.91, 19.228], ["N", 3.835, 3.325, 19.29], ["N", 0.731, 3.359, 19.221], ["N", 2.314, 0.592, 19.202], ["N", 5.271, 0.699, 19.19], ["Ta", 2.296, 15.343, 20.202], ["Ta", 5.211, 15.475, 20.286], ["Ta", 0.766, 12.362, 20.484], ["Ta", 3.806, 12.622, 20.48], ["Ta", 5.337, 9.883, 20.546], ["Ta", 2.116, 9.753, 20.422], ["Ta", 3.855, 7.165, 20.288], ["Ta", 0.729, 7.028, 20.204], ["Ta", 2.26, 4.053, 20.481], ["Ta", 5.265, 4.33, 20.469], ["Ta", 0.905, 1.441, 20.415], ["Ta", 3.743, 1.582, 20.547], ["N", 2.272, 13.519, 21.651], ["N", 5.312, 13.663, 21.568], ["N", 0.696, 10.799, 21.852], ["N", 3.706, 10.855, 21.531], ["N", 5.303, 7.888, 21.572], ["N", 2.23, 7.877, 21.538], ["N", 3.755, 5.353, 21.568], ["N", 0.753, 5.211, 21.649], ["N", 2.323, 2.487, 21.844], ["N", 5.362, 2.55, 21.531], ["N", 0.794, 16.185, 21.536], ["N", 3.765, 16.2, 21.57], ["Ta", 0.819, 14.313, 23.011], ["Ta", 3.811, 14.293, 23.045], ["Ta", 5.36, 11.702, 24.732], ["Ta", 2.336, 11.33, 22.998], ["Ta", 3.86, 8.663, 24.801], ["Ta", 0.756, 8.885, 22.787], ["Ta", 2.206, 6.002, 23.01], ["Ta", 5.258, 5.988, 23.045], ["Ta", 0.682, 3.021, 22.996], ["Ta", 3.708, 3.393, 24.731], ["Ta", 5.206, 0.355, 24.8], ["Ta", 2.269, 0.577, 22.783], ["N", 0.883, 12.605, 24.012], ["N", 3.812, 12.539, 23.921], ["N", 5.364, 9.781, 24.258], ["N", 2.344, 9.672, 24.028], ["N", 3.758, 6.909, 23.99], ["N", 0.715, 7.018, 23.834], ["N", 2.142, 4.293, 24.007], ["N", 5.256, 4.231, 23.919], ["N", 0.679, 1.363, 24.024], ["N", 3.703, 1.473, 24.256], ["N", 5.31, 15.22, 23.988], ["N", 2.311, 15.329, 23.832], ["Al", 1.503, 1.117, 13.465], ["Al", 1.559, 5.247, 13.666], ["Al", 1.52, 9.427, 13.467], ["Al", 1.463, 13.557, 13.665], ["Al", 4.515, 1.099, 13.638], ["Al", 4.472, 5.267, 13.658], ["Al", 4.551, 9.409, 13.638], ["Al", 4.595, 13.576, 13.659], ["Rh", 0.051, 15.684, 13.55], ["Rh", 6.02, 3.219, 13.496], ["Rh", 0.021, 7.322, 13.542], ["Rh", 0.04, 11.446, 13.563], ["Rh", 3.001, 15.631, 13.543], ["Rh", 2.984, 3.137, 13.561], ["Rh", 2.97, 7.375, 13.551], ["Rh", 3.047, 11.529, 13.496], ["Al", 1.53, 15.638, 11.487], ["Al", 1.488, 3.193, 11.483], ["Al", 1.492, 7.329, 11.487], ["Al", 1.534, 11.502, 11.484], ["Al", 4.513, 15.641, 11.51], ["Al", 4.538, 3.19, 11.488], ["Al", 4.553, 7.333, 11.51], ["Al", 4.529, 11.498, 11.489], ["Rh", 0.001, 13.569, 11.427], ["Rh", 6.025, 1.099, 11.405], ["Rh", -0.004, 5.27, 11.432], ["Rh", -0.004, 9.418, 11.399], ["Rh", 3.026, 13.579, 11.432], ["Rh", 3.026, 1.109, 11.398], ["Rh", 3.021, 5.261, 11.428], ["Rh", 3.04, 9.408, 11.405], ["Al", 1.514, 13.572, 9.354], ["Al", 1.506, 1.107, 9.345], ["Al", 1.508, 5.264, 9.354], ["Al", 1.515, 9.416, 9.345], ["Al", 4.532, 13.572, 9.356], ["Al", 4.532, 1.107, 9.333], ["Al", 4.534, 5.263, 9.356], ["Al", 4.534, 9.416, 9.333], ["Rh", 0.003, 11.497, 9.346], ["Rh", -0.002, 15.644, 9.349], ["Rh", -0.002, 3.188, 9.345], ["Rh", 0.0, 7.337, 9.344], ["Rh", 3.024, 11.497, 9.345], ["Rh", 3.022, 15.646, 9.344], ["Rh", 3.019, 3.188, 9.346], ["Rh", 3.024, 7.336, 9.348], ["Rh", 4.437, 8.05, 27.264], ["Rh", 4.612, 12.15, 27.201], ["Rh", 4.63, 16.36, 27.263], ["Rh", 4.455, 3.841, 27.201], ["Rh", 1.506, 8.002, 27.271], ["Rh", 1.48, 12.193, 27.239], ["Rh", 1.516, 16.312, 27.271], ["Rh", 1.542, 3.883, 27.24], ["Al", 6.033, 10.035, 27.192], ["Al", 6.02, 14.263, 27.114], ["Al", 0.043, 1.846, 27.241], ["Al", 5.99, 5.95, 27.13], ["Al", 2.98, 10.155, 27.242], ["Al", 3.078, 14.261, 27.13], ["Al", 3.033, 1.727, 27.192], ["Al", 3.047, 5.953, 27.115], ["Rh", 4.524, 10.108, 29.377], ["Rh", 4.541, 14.251, 29.351], ["Rh", 4.543, 1.799, 29.377], ["Rh", 4.526, 5.942, 29.351], ["Rh", 1.497, 10.107, 29.361], ["Rh", 1.521, 14.252, 29.343], ["Rh", 1.526, 1.799, 29.362], ["Rh", 1.502, 5.942, 29.344], ["Al", 0.012, 12.184, 29.283], ["Al", 0.035, 16.331, 29.309], ["Al", 0.006, 3.88, 29.265], ["Al", -0.004, 8.016, 29.286], ["Al", 3.017, 12.189, 29.265], ["Al", 3.027, 16.325, 29.286], ["Al", 3.011, 3.874, 29.282], ["Al", 2.987, 8.022, 29.31], ["Rh", 4.533, 12.183, 31.432], ["Rh", 4.538, 16.329, 31.431], ["Rh", 4.534, 3.874, 31.432], ["Rh", 4.529, 8.02, 31.431], ["Rh", 1.512, 12.179, 31.426], ["Rh", 1.519, 16.334, 31.431], ["Rh", 1.511, 3.87, 31.427], ["Rh", 1.504, 8.026, 31.43], ["Al", 0.006, 14.254, 31.423], ["Al", 0.003, 1.796, 31.433], ["Al", -0.001, 5.945, 31.42], ["Al", 6.037, 10.104, 31.436], ["Al", 3.024, 14.254, 31.42], ["Al", 3.029, 1.795, 31.436], ["Al", 3.017, 5.945, 31.423], ["Al", 3.02, 10.105, 31.433]]}, "run_times": ["r²SCAN relaxation of a bulk crystal, in our DFT code (2 atoms): 10 s on 16 vCPUs (AMD EPYC).", "r²SCAN relaxation of a bulk crystal, in our DFT code (2 atoms): 6 s on 8 vCPUs (AMD EPYC).", "r²SCAN relaxation of the bulk crystals on their common plane lattice, in our DFT code (2 atoms): 140 s on 16 vCPUs (Intel Xeon).", "search for the stack's forms with the learned potentials PET-MAD-XS and PET-MAD, 2 runs (244 atoms): 1,515 to 1,842 s each on 16 vCPUs (AMD EPYC).", "r²SCAN relaxation of the stack, in our DFT code, 19 runs (240 to 244 atoms): 45 to 216 s each on one H100.", "r²SCAN single point of a strained bulk crystal, in our DFT code (2 atoms): 87 s on 16 vCPUs (Intel Xeon).", "r²SCAN relaxation of the stack, in our DFT code, which ended unfinished, 2 runs (244 atoms): 391 to 403 s each on one H100.", "r²SCAN single point, in our DFT code, 5 runs (164 to 244 atoms): 107 to 177 s each on one H100.", "r²SCAN relaxation of one of the parted halves, in our DFT code, 6 runs (80 to 164 atoms): 12 to 72 s each on one H100.", "r²SCAN single point, in our DFT code, 2 runs (80 atoms): 1,023 to 1,701 s each on 16 vCPUs (AMD EPYC, Intel Xeon).", "PBEsol relaxation of a bulk crystal, in our DFT code (2 atoms): 12 s on 16 vCPUs (AMD EPYC).", "PBEsol single point, in our DFT code, 2 runs (80 atoms): 322 to 540 s each on 16 vCPUs (AMD EPYC, Intel Xeon).", "RPBE relaxation of a bulk crystal, in our DFT code (2 atoms): 14 s on 16 vCPUs (AMD EPYC).", "RPBE single point, in our DFT code, 2 runs (80 atoms): 471 to 574 s each on 16 vCPUs (Intel Xeon).", "PBEsol single point, in our DFT code, 4 runs (164 to 244 atoms): 51 to 82 s each on one H100.", "RPBE single point, in our DFT code, 4 runs (164 to 244 atoms): 58 to 93 s each on one H100.", "r²SCAN transmission in our DFT code, 5 runs (404 atoms): 220 to 2,134 s each on one H100.", "PBEsol transmission in our DFT code, 2 runs (404 atoms): 201 to 1,502 s each on one H100.", "LAK transmission in our DFT code, 2 runs (404 atoms): 266 to 2,557 s each on one H100."]}